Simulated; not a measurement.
{"title": "Hydrogen abstraction by a radical, on β-Si₃N₄(0001) with 6.0 NH₂ and 6.0 NH per nm²: first SiH₂(NEt₂)₂ binds at N–H and loses NEt₂ as HNEt₂; and in this step the radical N takes a hydrogen from the grafted group's central atom", "sort": "hydrogen abstraction by a radical", "process": "Steps of this sort occur in a plasma's half-cycle of atomic layer deposition. These molecules and this surface are one of many combinations that were calculated for comparison, and need not be a working process.", "equation": "N–SiH₂(NEt₂)* + N → N–SiH(NEt₂)* + NH", "notation": "A star marks what is bound to the surface. The atoms before a grafted atom count the surface's hydrogens that its ligands have taken, and it may be bonded to more. NEt₂ is diethylamido.", "surface": "β-Si₃N₄(0001) with 6.0 NH₂ and 6.0 NH per nm², carrying the product of N–H* + SiH₂(NEt₂)₂ → N–SiH₂(NEt₂)* + HNEt₂. Its Si atom is bonded to one NH of the face's own", "molecules": ["SiH₂(NEt₂)₂, bis(diethylamino)silane (BDEAS)", "N, nitrogen atom"], "series": [{"series": "on β-Si₃N₄(0001) with 6.0 NH₂ and 6.0 NH per nm²: first SiH₂(NEt₂)₂ binds at N–H and loses NEt₂ as HNEt₂; and in this step the radical R takes a hydrogen from the grafted group's central atom", "what_changes": "the radical R", "here": "N"}], "method": {"slab": "The slab was cut from the bulk crystal, with five atomic planes. Its lowest layers are held at the bulk's places, and their cut bonds are capped with H. Its top was annealed with the learned potential PET-MAD-S 1.6, and r²SCAN+rVV10 then chose among several forms. The cell has r²SCAN+rVV10's own lattice constants. The crystal's own narrow channels run straight through the slab, to its held back. For this record DFT relaxed all but the 60 held atoms of the slab's 176 (Si₄₆C₄H₅₆N₇₀), in a periodic cell of 13.16 by 13.16 Å at 120° (1.50 nm²) that is 25 Å high. Any DFT that went into making the slab beforehand, as for its lattice constants, was done in our DFT code, another plane-wave PAW code.", "dft": "Plane-wave PAW DFT in VASP 6.6.1, with a cutoff of 500 eV, the Γ point alone, Gaussian smearing of 0.01 eV and a dipole correction. Each gas is one molecule in a box, at the same cutoff. The PAW datasets are VASP's C_GW_new, H_GW, N_GW_new and Si, whose projectors are applied in real space on slabs. Structures were converged on r²SCAN+rVV10's own forces, to 0.03 eV/Å unless a doubt says otherwise, by our optimiser, in which a learned potential only chooses the next point. Each energy is then a single point from a fresh start, with its total moment held at a whole number. Where a closed shell on a slab had orbitals that polarise easily, or a narrow gap, a start with opposed moments was tried too, and a triplet if that won, if the gap was narrow or, in r²SCAN+rVV10, if one atom had filled and empty levels close together. A molecule with a small gap was tried at other total moments. Other methods began from r²SCAN+rVV10's moments, and on a slab kept an open shell's total. The lowest state is given, and that search can miss a lower one. The values in HSE06-D3(BJ), rev-vdW-DF2 and RPBE are such single points on r²SCAN+rVV10's structures, and not those methods' own minima or saddles. RPBE has no dispersion term, so can put a state that dispersion binds, as it does a large adsorbed molecule, far too high. Short launches in RPBE start each run, seed its spins, and print the charges of r²SCAN+rVV10's orbitals, which they then hold still. Their energies and forces, of which VASP can warn, aren't used.", "search": "The radical was set down by rule at the 2 most open sites, and the path was sought in DFT from there, with no wider search. Each saddle has a negative curvature in DFT, and was followed down on both sides. Another path, or another reaction altogether, may exist.", "clusters": "A value “on a cluster” is the slab's in HSE06-D3(BJ), plus the named method's less HSE06-D3(BJ)'s on H6N3Si, which is cut from each structure around the reacting atoms, with H on its 3 cut bonds. A gas is its own cluster. Those runs are PySCF's, all-electron and scalar-relativistic (X2C), with density fitting and no counterpoise correction. The functionals are in x2c-TZVPPall with added diffuse functions, and the VV10 and rVV10 terms are evaluated on densities that were converged without them. CCSD(T) is on restricted Hartree–Fock orbitals in x2c-TZVPPall, with a frozen core, and without the empty natural orbitals that MP2 and HSE06 hardly fill. MP2 adds those orbitals and the step to x2c-QZVPPall with diffuse functions, without extrapolating. Whatever the cluster leaves out, such as most of a molecule's binding by dispersion, stays the hybrid's. In six other cases, ωB97M-V's values on a cluster lay a mean 0.07 eV (6%) from its values on the whole slab in our DFT code, mostly binding more, and 0.19 eV (25%) for one adsorption.", "zero_point_terms": "They are harmonic, from the vibrations of 7 atoms at and around the reacting bonds, with all the others held. Each is for r²SCAN+rVV10's own states, and needn't suit a method whose value is between others. DFT's are from central differences of 0.03 Å, which soften the turning of an X–H, so that a free H₂'s or HF's reads up to about 200i cm⁻¹. "}, "known_errors": ["This sort of step hasn't been checked against measurements. Where 17 of our saddles' energies from the gas were set against experiments, mostly for small molecules on silicon and metals, r²SCAN+rVV10 was off by 0.38 eV on average (70% of their mean size), and too low in 16. On the same structures the error was 0.30 eV (55%) in rev-vdW-DF2, 0.28 eV (51%) in RPBE. These checks, and any counts of repeated searches, are from calculations in our DFT code, another code. On our DFT code's structures for 81 cases, VASP's barriers and energies differed from that code's by a mean 0.016 eV in r²SCAN+rVV10 (1.4% of their mean size), by 0.009 eV or less in HSE06-D3(BJ) and RPBE (under 1%), and by 0.031 eV in rev-vdW-DF2 (3%). In the 38 quickest of 64 cases that were repeated whole, r²SCAN+rVV10's values differed by a median 0.013 eV (1%). But three of those searches ended with another path or site, and had values up to fourfold, or 1.5 eV, apart.", "In our DFT code, a finer k-mesh moved barriers and reaction energies by under 0.01 eV on average (under 1%), and by 0.17 eV at most.", "Energies are electronic ones, extrapolated to no smearing, with no zero-point, thermal or entropy terms and no spin–orbit coupling. They hold for this slab and coverage, and the slab's size wasn't varied for this case."], "reacting_bonds": {"site_and_mechanism": "from a SiH₂ bonded to two N", "bonds_to_form": ["N177–H161"], "bonds_to_break": ["Si159–H161"]}, "outcome": "One saddle was found on the path. The path's largest rise is from the path's start to the products apart.", "values": [{"quantity": "barrier", "definition": "The energy of the saddle less that of the path's start.", "eV": {"r²SCAN+rVV10": 0.29, "CCSD(T) on a cluster": null, "HSE06-D3(BJ)": 0.32, "rev-vdW-DF2": 0.17, "RPBE": 0.08, "ωB97M-V on a cluster": null}, "agreement": "The slab's 3 methods with dispersion span 0.15 eV, or 52% of r²SCAN+rVV10's value.", "zero_point_term_to_add_eV": {"r²SCAN+rVV10": -0.11}}, {"quantity": "saddle's energy from the gas", "definition": "The energy of the saddle less that of the reactants apart. It's negative where the saddle lies below the gas's level.", "eV": {"r²SCAN+rVV10": 0.18, "CCSD(T) on a cluster": null, "HSE06-D3(BJ)": 0.25, "rev-vdW-DF2": 0.01, "RPBE": 0.16, "ωB97M-V on a cluster": null}, "agreement": "The slab's 3 methods with dispersion agree on the sign, and span 0.24 eV, or 133% of r²SCAN+rVV10's value. RPBE, without dispersion, has the same sign as r²SCAN+rVV10.", "zero_point_term_to_add_eV": {"r²SCAN+rVV10": -0.1}}, {"quantity": "reverse barrier", "definition": "The energy of the saddle less that of the path's end.", "eV": {"r²SCAN+rVV10": 0.24, "CCSD(T) on a cluster": null, "HSE06-D3(BJ)": 0.33, "rev-vdW-DF2": 0.21, "RPBE": 0.23, "ωB97M-V on a cluster": null}, "agreement": "The slab's 3 methods with dispersion span 0.12 eV, or 50% of r²SCAN+rVV10's value.", "zero_point_term_to_add_eV": {"r²SCAN+rVV10": -0.1}}, {"quantity": "largest rise", "definition": "Each method's own largest rise from one state to a later one, between the reactants and the products, among the states that it calculated. In r²SCAN+rVV10 it's from the path's start to the products apart.", "eV": {"r²SCAN+rVV10": 0.42, "CCSD(T) on a cluster": null, "HSE06-D3(BJ)": 0.33, "rev-vdW-DF2": 0.38, "RPBE": 0.16, "ωB97M-V on a cluster": null}, "agreement": "The slab's 3 methods with dispersion span 0.09 eV, or 21% of r²SCAN+rVV10's value.", "zero_point_term_to_add_eV": {"r²SCAN+rVV10": -0.06}}, {"quantity": "adsorption energy", "definition": "The energy of the path's start less that of the reactants apart. It's negative where the gas binds, before it reacts. That state is only where the aimed path led, and no other place was searched.", "eV": {"r²SCAN+rVV10": -0.11, "CCSD(T) on a cluster": null, "HSE06-D3(BJ)": -0.07, "rev-vdW-DF2": -0.16, "RPBE": 0.08, "ωB97M-V on a cluster": null}, "agreement": "The slab's 3 methods with dispersion agree on the sign, and span 0.09 eV, or 82% of r²SCAN+rVV10's value. RPBE, without dispersion, has the opposite sign to r²SCAN+rVV10.", "zero_point_term_to_add_eV": {"r²SCAN+rVV10": 0.01}}, {"quantity": "reaction energy", "definition": "The energy of the products apart less that of the reactants apart. It's negative where the step releases energy. The surface after was relaxed from this path's end, and may not be in its lowest form.", "eV": {"r²SCAN+rVV10": 0.31, "CCSD(T) on a cluster": null, "HSE06-D3(BJ)": 0.25, "rev-vdW-DF2": 0.18, "RPBE": 0.04, "ωB97M-V on a cluster": null}, "agreement": "The slab's 3 methods with dispersion agree on the sign, and span 0.13 eV, or 42% of r²SCAN+rVV10's value. RPBE, without dispersion, has the same sign as r²SCAN+rVV10.", "zero_point_term_to_add_eV": {"r²SCAN+rVV10": -0.05}}, {"quantity": "reaction energy before anything leaves", "definition": "The energy of the path's end less that of the reactants apart.", "eV": {"r²SCAN+rVV10": -0.06, "CCSD(T) on a cluster": null, "HSE06-D3(BJ)": -0.08, "rev-vdW-DF2": -0.2, "RPBE": -0.07, "ωB97M-V on a cluster": null}, "agreement": "The slab's 3 methods with dispersion agree on the sign, and span 0.14 eV. RPBE, without dispersion, has the same sign as r²SCAN+rVV10.", "zero_point_term_to_add_eV": {"r²SCAN+rVV10": 0.0}}, {"quantity": "desorption energy of what leaves", "definition": "The energy of the products apart less that of the path's end. It includes the surface's relaxation afterwards, and no barrier to it was searched for.", "eV": {"r²SCAN+rVV10": 0.36, "CCSD(T) on a cluster": null, "HSE06-D3(BJ)": 0.33, "rev-vdW-DF2": 0.38, "RPBE": 0.11, "ωB97M-V on a cluster": null}, "agreement": "The slab's 3 methods with dispersion agree on the sign, and span 0.05 eV, or 14% of r²SCAN+rVV10's value. RPBE, without dispersion, has the same sign as r²SCAN+rVV10.", "zero_point_term_to_add_eV": {"r²SCAN+rVV10": -0.05}}], "rate_constants": {"about": "log₁₀ of rates in s⁻¹ over one saddle at one site, by harmonic transition-state theory. Each takes its method's energies, and r²SCAN+rVV10's quantum vibrations of the atoms that the zero-point terms cover, with those under 50 cm⁻¹ raised to that. The spread is that of the methods with dispersion. It isn't the whole error, since tunnelling, other paths, anharmonic motion and the other atoms' entropy are left out. None is given where a barrier is too low for the theory, or from a molecule that the method binds by under 3kT. They haven't been checked against measurements, and aren't rates of growth or etching.", "tables": [{"of": "From the gas over the saddle. It's for a free site and an ideal gas at 1 Torr, and holds while adsorbed molecules mostly desorb again. None is given where they would mostly fill the site. The products lie above this saddle, so the whole step can be far slower.", "rates": [{"celsius": 100, "log10_per_second": {"r²SCAN+rVV10": 3.5, "HSE06-D3(BJ)": 2.6, "rev-vdW-DF2": null, "RPBE": 3.7}}, {"celsius": 200, "log10_per_second": {"r²SCAN+rVV10": 3.8, "HSE06-D3(BJ)": 3.1, "rev-vdW-DF2": null, "RPBE": 4.0}}, {"celsius": 300, "log10_per_second": {"r²SCAN+rVV10": 4.0, "HSE06-D3(BJ)": 3.4, "rev-vdW-DF2": null, "RPBE": 4.2}}, {"celsius": 400, "log10_per_second": {"r²SCAN+rVV10": 4.2, "HSE06-D3(BJ)": 3.7, "rev-vdW-DF2": null, "RPBE": 4.3}}]}, {"of": "From the path's start over the saddle. The molecule can desorb instead, so this doesn't rank gases by how readily they react. The products lie above this saddle, so the whole step can be far slower.", "rates": [{"celsius": 100, "log10_per_second": {"r²SCAN+rVV10": 9.7, "HSE06-D3(BJ)": null, "rev-vdW-DF2": 11.3, "RPBE": null}}, {"celsius": 200, "log10_per_second": {"r²SCAN+rVV10": null, "HSE06-D3(BJ)": null, "rev-vdW-DF2": 11.6, "RPBE": null}}, {"celsius": 300, "log10_per_second": {"r²SCAN+rVV10": null, "HSE06-D3(BJ)": null, "rev-vdW-DF2": 11.7, "RPBE": null}}]}, {"of": "Backwards from the path's end over the saddle. The molecule can desorb instead, so this doesn't rank gases by how readily they react.", "rates": [{"celsius": 100, "log10_per_second": {"r²SCAN+rVV10": 10.3, "HSE06-D3(BJ)": 9.1, "rev-vdW-DF2": 10.6, "RPBE": null}, "spread_in_decades": 1.5}, {"celsius": 200, "log10_per_second": {"r²SCAN+rVV10": 10.7, "HSE06-D3(BJ)": 9.8, "rev-vdW-DF2": 11.0, "RPBE": null}, "spread_in_decades": 1.2}, {"celsius": 300, "log10_per_second": {"r²SCAN+rVV10": 11.0, "HSE06-D3(BJ)": 10.2, "rev-vdW-DF2": 11.2, "RPBE": null}, "spread_in_decades": 1.0}, {"celsius": 400, "log10_per_second": {"r²SCAN+rVV10": 11.2, "HSE06-D3(BJ)": 10.5, "rev-vdW-DF2": 11.3, "RPBE": null}, "spread_in_decades": 0.8}]}]}, "notes": ["A separate search over sites and conformers found no product of this equation alone that lies more than 0.05 eV below this path's.", "CCSD(T) on a cluster gave no energy for the arriving gas, the path's start, the saddle, the path's end and the leaving gas. A closed shell or a doublet on the cluster can't stand for the slab's spin.", "ωB97M-V on a cluster gave no energy for the arriving gas, the path's start, the saddle, the path's end and the leaving gas. A closed shell or a doublet on the cluster can't stand for the slab's spin.", "HSE06-D3(BJ)'s exact exchange is on VASP's coarser grid (PRECFOCK = Fast). "], "states": {"about": "All of these are r²SCAN+rVV10's, unless a key names another method. An atom's number is its place in the cell, and a bonded neighbour is any atom within about 1.3 times the sum of the covalent radii, which at a saddle can be a mere contact. Energies count from the surface before the step, with any arriving gas far away. An imaginary wavenumber is from DFT's curvature along a direction that the optimiser's model gave, so its size is roughly a lower limit. Stiff vibrations are the harmonic ones above 1300 cm⁻¹, of the atoms around the reacting bonds alone. An atom's moment is that within its Voronoi cell. A slab's gap and edges are those of the whole thin slab at its k-points, surface states and underside included, so they aren't the material's own. Where a molecule has no bound empty level, its LUMO is a state of its box. The dipole is the whole cell's, and is positive where its positive end is on top. Bader's charges are from VASP's smooth valence density, in basins that critic2 found, and in tests lay up to 0.23 e from those of our DFT code (about 6% of Si's, and 10% of H's). ", "in_order": [{"state": "the surface before the step", "is": "a minimum", "lengths_Å": {"Si159–H161": 1.5}, "stiff_vibrations_per_cm": [2132, 2172, 3387], "bonded_neighbours_Å": {"Si159": "H160 1.49, H161 1.50, N134 1.70, N164 1.73", "H161": "Si159 1.50"}, "bader_charges_e": {"Si159": 2.87, "H161": -0.68}, "gap_eV": {"r²SCAN+rVV10": 3.77, "HSE06-D3(BJ)": 4.2}, "band_edges_from_the_vacuum_eV": {"r²SCAN+rVV10": {"highest_filled": -4.36, "lowest_empty": -0.6}, "HSE06-D3(BJ)": {"highest_filled": -4.97, "lowest_empty": -0.77}}, "dipole_e_Å": 0.65}, {"state": "the arriving gas", "is": "an atom of N", "bonded_neighbours_Å": {"N177": "none"}, "bader_charges_e": {"N177": 0.0}, "moments_muB": {"molecule": 3.0, "N177": 3.0}}, {"state": "the path's start", "is": "a minimum", "energy_eV": -0.11, "lengths_Å": {"N177–H161": 2.42, "Si159–H161": 1.5}, "stiff_vibrations_per_cm": [2113, 2182, 3409], "bonded_neighbours_Å": {"Si159": "H160 1.49, H161 1.50, N134 1.70, N164 1.73", "H161": "Si159 1.50", "N177": "none"}, "bader_charges_e": {"Si159": 2.87, "H161": -0.65, "N177": -0.06}, "moments_muB": {"cell": 3.0, "N177": 2.82}, "gap_eV": {"r²SCAN+rVV10": 1.36, "HSE06-D3(BJ)": 2.31}, "dipole_e_Å": 0.64}, {"state": "the saddle", "is": "a saddle", "energy_eV": 0.18, "lengths_Å": {"N177–H161": 1.33, "Si159–H161": 1.75}, "angles_deg": {"Si159–H161–N177": 163}, "imaginary_wavenumber_per_cm": 1251, "stiff_vibrations_per_cm": [2130, 3293], "bonded_neighbours_Å": {"Si159": "H160 1.50, H161 1.75, N134 1.70, N164 1.72", "H161": "N177 1.33, Si159 1.75", "N177": "H161 1.33"}, "bader_charges_e": {"Si159": 2.49, "H161": -0.1, "N177": -0.29}, "moments_muB": {"cell": 3.0, "N177": 2.28, "H161": 0.24, "Si159": 0.17}, "gap_eV": {"r²SCAN+rVV10": 1.47, "HSE06-D3(BJ)": 2.49}, "dipole_e_Å": 0.62}, {"state": "the path's end", "is": "a minimum", "energy_eV": -0.06, "lengths_Å": {"N177–H161": 1.06, "Si159–H161": 2.59}, "stiff_vibrations_per_cm": [2108, 2922, 3335], "bonded_neighbours_Å": {"Si159": "H160 1.50, N134 1.70, N164 1.73", "H161": "N177 1.06", "N177": "H161 1.06"}, "bader_charges_e": {"Si159": 2.17, "H161": 0.36, "N177": -0.45}, "moments_muB": {"cell": 3.0, "N177": 1.82, "Si159": 0.45, "H161": 0.29, "N164": 0.14}, "gap_eV": {"r²SCAN+rVV10": 0.85, "HSE06-D3(BJ)": 1.75}, "dipole_e_Å": 0.61}, {"state": "the surface after the step", "is": "a minimum", "stiff_vibrations_per_cm": [2089, 3371], "bonded_neighbours_Å": {"Si159": "H160 1.50, N134 1.71, N164 1.74"}, "bader_charges_e": {"Si159": 2.14}, "moments_muB": {"cell": 1.0, "Si159": 0.6, "N164": 0.14}, "gap_eV": {"r²SCAN+rVV10": 2.06, "HSE06-D3(BJ)": 2.65}, "band_edges_from_the_vacuum_eV": {"r²SCAN+rVV10": {"highest_filled": -3.78, "lowest_empty": -1.72}, "HSE06-D3(BJ)": {"highest_filled": -4.19, "lowest_empty": -1.54}}, "dipole_e_Å": 0.65}, {"state": "the leaving gas", "is": "a molecule of NH", "lengths_Å": {"N177–H161": 1.04}, "stiff_vibrations_per_cm": [3241], "bonded_neighbours_Å": {"H161": "N177 1.04", "N177": "H161 1.04"}, "bader_charges_e": {"H161": 0.37, "N177": -0.37}, "moments_muB": {"molecule": 2.0, "N177": 1.85, "H161": 0.15}, "homo_lumo_gap_eV": {"r²SCAN+rVV10": 5.1, "HSE06-D3(BJ)": 6.36}}]}, "structures": {"about": "Positions in Å of the reacting groups and the atoms that hold them, with the vacuum along +z. The slab is periodic in its plane, so two bonded atoms may be printed a cell apart. The minima and saddles are r²SCAN+rVV10's.", "the path's start": "N134 1.97 8.97 14.47; Si159 2.52 9.50 15.99; H160 3.83 10.21 15.95; H161 2.73 8.26 16.80; N164 1.47 10.64 16.75; N177 2.20 5.91 16.59", "the saddle": "N134 1.95 8.91 14.42; Si159 2.51 9.26 15.98; H160 3.89 9.84 16.06; H161 2.53 7.61 16.58; N164 1.54 10.39 16.84; N177 2.38 6.29 16.68", "the path's end": "N134 1.96 8.93 14.44; Si159 2.52 9.38 15.98; H160 3.84 10.08 15.99; H161 2.46 6.85 16.56; N164 1.47 10.49 16.80; N177 2.27 5.81 16.61"}, "run_times": ["search for the lowest product with the learned potential PET-MAD and D3(BJ), 2 runs (177 to 192 atoms): 623 to 1,353 s each on 16 vCPUs (AMD EPYC).", "first guesses at the step's saddles with the learned potential PET-MAD and D3(BJ) (192 atoms): 939 s on 16 vCPUs (AMD EPYC).", "relaxations with a learned potential, and not DFT (176 atoms): 78 s on one shared H100.", "checks of the proposed structures with the learned potential PET-MAD and D3(BJ) (192 atoms): 120 s on 8 vCPUs (AMD EPYC).", "single points of a molecule or a capped cluster in HSE06-D3(BJ), ωB97M-V, r²SCAN+rVV10, in a triple-zeta basis, in PySCF, 2 runs (8 to 9 atoms): 33 to 95 s each on 8 vCPUs (Intel Xeon).", "CCSD(T) of a molecule or a capped cluster in a triple-zeta basis, with MP2 in a quadruple-zeta one, in PySCF, 2 runs (8 to 9 atoms): 25 to 71 s each on 8 vCPUs (AMD EPYC, Intel Xeon)."]}